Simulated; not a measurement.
{"formula": "NaAl(CO3)(OH)2", "space_group": "Imma", "property": "refractive index and optical absorption", "method": {"name": "r²SCAN by independent particles, moved to HSE06's gap, without excitons, local fields, phonons or spin–orbit coupling", "program": "dft", "known_error": "In our tests on 54 crystals with direct gaps over 1.2 eV, it missed the refractive index measured below the gap by 3% on average, while Abbe numbers were about a quarter too high, and absorption near the edge was often only half the measured."}, "notes": ["Local fields, which are strong in a molecule or a molecular ion, would lower the index most along its bonds, and can halve the birefringence, though they hardly changed a carbonate's.", "The onsets share the error of HSE06's gap. In our tests on 19 crystals other than halides to which it gave over 6 eV, HSE06 missed the measured gap, mostly an edge of absorption, by 0.65 eV on average, and was usually too narrow.", "The remaining notes are on the crystal's structure and ground state.", "The gap in r²SCAN is typically 20 to 30% too narrow, by our tests."], "structure": {"cell": {"a": 5.578, "b": 6.729, "c": 10.381}, "sites": [["Na", "4a", 0, 0, 0], ["Al", "4c", 0.25, 0.25, 0.25], ["H", "8h", 0, 0.0503, 0.72], ["C", "4e", 0, 0.25, 0.4982], ["O", "4e", 0, 0.25, 0.6192], ["O", "8h", 0, 0.0676, 0.2246], ["O", "8i", 0.2018, 0.25, 0.4351]], "relaxed_in": "r²SCAN", "starting_structure": "a measured one from the Crystallography Open Database"}, "values": {"refractive_index_at_long_wavelengths": 1.53, "electronic_permittivity": 2.35, "refractive_index_at_589_nm": 1.54, "refractive_index_at_589_nm_by_polarisation": {"along a": 1.56, "along b": 1.48, "along c": 1.6}, "birefringence_at_long_wavelengths": 0.113, "birefringence_at_589_nm": 0.12, "abbe_number": 73, "onset_of_direct_absorption_at_1_per_μm_eV": 7.84, "onset_above_band_gap_eV": 0.78, "onset_of_direct_absorption_at_10_per_μm_eV": 8.03, "direct_absorption_at_589_nm_per_μm": 0, "efficiency_of_an_ideal_solar_cell_0.5_μm_thick_by_direct_absorption_percent": 0.0}, "measured": ["Measured: refractive index 1.53 (dawsonite)."], "ground_state": {"method": "r²SCAN", "program": "dft", "energy_above_hull_meV_per_atom": 0, "magnetic_order": "none"}, "notes_on_the_results": {"notes": ["Every transition is moved up by 1.27 eV, which makes the least direct gap 7.26 eV, as in HSE06. The band gap in HSE06 is 7.06 eV, and without phonons nothing is absorbed between the two.", "The transition across r²SCAN's least direct gap, at Γ, is weak: its Kane energy 2|p|²/m is 0.07 eV, as a mean over polarisations (0.22 along a, 0.00 along b and 0.00 along c). The first transition at that point whose mean Kane energy is 1 eV or more lies 1.02 eV higher.", "Direct absorption that is under 1 per μm, but can still matter in a thick piece, begins at the least direct gap of 7.26 eV.", "Some polarisation reaches 1 per μm at 7.81 eV, and at 8.36 eV all of them do, a spread of 0.55 eV. By axis, it is first reached at 7.81 eV along a, 8.36 eV along b and 7.84 eV along c.", "Up to 14 eV, the mean ε₂, smoothed, has a peak of 3.7 at 9.0 eV."]}, "run_times": {"this_property": ["HSE06 single point with band energies (20 atoms, 32 k-points, bands at 4 k-points): 15 s on 16 vCPUs (AMD EPYC).", "r²SCAN single point with independent-particle optics, 2 runs (20 atoms, 5×5×5 k-mesh): 19 s (1 k-point for the optics, 36 empty bands) and 2.7 min (52 empty bands) on 4 vCPUs (AMD EPYC).", "Together these used 16 vCPU-minutes."]}}